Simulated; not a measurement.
{"subject": "A step of wet etching: the Si–O bond of Si(OH)₃–OH, attacked in water by HF, with 4 further water molecules", "context": "The molecule can be a dissolved product of etching. The etchant is met in dilute HF. Clusters and etchants are crossed systematically, so this needn't be a workable etch, and one step's rate isn't a film's etch rate.", "cluster_smiles": "O[Si:1](O)(O)[OH:2]", "etchant_smiles": "[FH:3]", "numbered_atoms": "1 is the centre, 2 leaves it, and 3 or an atom like it attacks. Protons on N, O, S and halogens are free to move, so the names are of the starting forms.", "total_charge": 0, "method": {"search": "A learned potential (OrbMol-v2), with a correction for the solvent that we fitted to DFT, searched at random for the complexes, intermediates and saddles, with protons passing directly or by way of the other molecules. It kept only paths on which the named etchant breaks the named bond, though a water may bind the centre too, and which leave the cluster's other bonds whole. So an attack by another of the molecules, on another bond or on a capping group may be faster. Most of that search ran on a quicker network that we taught to copy the potential, which then refined the lowest. All structures are closed shells, so no path by way of radicals, or of the solid's own electrons and holes, was searched.", "structures_and_vibrations": "B3LYP-D4 in PySCF, in a C-PCM continuum of water with SMD's radii (but at least 2 Å for metals), then converged the lowest candidates, followed each saddle downhill to both its ends by relaxations in short steps, and gave the vibrations, by differences of its forces. Its basis is def2-SVP on H to F, and def2-TZVP on heavier atoms without the main groups' f functions, with diffuse functions on N, chalcogens and halogens. Every structure, vibration and energy here is from DFT or beyond. ", "energies": "Final energies are single points by PySCF, in the def2-TZVPD basis with density fitting, in SMD's continuum of water at 25 °C, with SMD18's radii for Br and I and at least 2 Å for each metal. Elements past Kr have def2's scalar-relativistic core potentials, and there is no other relativity, no spin–orbit coupling and no counterpoise correction. The second continuum is C-PCM, with 1.2 times the van der Waals radii (1.32 Å for H, and at least 2.4 Å for metals) and no surface tensions. The values in a vacuum are on the same structures. There most ions with two or more negative charges don't bind their last electrons, which only the basis holds in. CCSD(T) is a composite estimate of its basis limit in a vacuum, with ωB97M-V's solvation energy added: Hartree–Fock in quadruple zeta, MP2's correlation extrapolated from triple and quadruple zeta (both by PySCF), and Psi4's DLPNO-CCSD(T) less its local MP2 in triple zeta, with its normal cut-offs, but for a tight one on pairs and looser ones on triples. The bases are jun-cc-pV(n+d)Z for H, B to F and Al to Cl, cc-pwCVnZ for the d block, and aug-cc-pwCVnZ less its highest diffuse shell for the heavier p block, with core potentials from Cu on. The d block's outer cores and the heavier p block's d shells are correlated, and other cores are frozen. On 14 small reactions of ours, the local approximation was 0.014 eV (0.6% of their mean size) from canonical CCSD(T) on average, and at most 0.04 eV (3%), and bound every complex a little too weakly.", "charges_and_bond_orders": "Charges, Wiberg's bond orders (both in intrinsic atomic orbitals) and frontier levels are ωB97M-V's in SMD. Atoms are numbered by their lines in that point's own structure, and angles are in degrees.", "free_energies": "A free energy adds to each method's energy the zero-point and thermal terms of a rigid rotor and harmonic oscillator, with Grimme's free-rotor entropy for soft modes, at 1 mol/L. Each state is the lowest arrangement that was found for it, with no symmetry number or entropy of conformers, so values are for one bond. Changes of conformer and of hydrogen bonds, the moves of protons away from an intermediate's centre or within the reactants' and products' complexes, and a metal's uptake of water are all taken to be fast.", "barriers_and_rates": "The barrier is the largest rise in free energy along the path, from the separate reactants, their complex, or any intermediate that is reached before that rise's top. B3LYP-D4, with estimated thermal terms, judges which minima off the path are so reached. But where such a minimum seemed deep enough to raise the barrier, and its way in lay within about 30 kJ/mol of that top, ωB97M-V at 25 °C settles it for all methods. Every method's barrier is along the path that is lowest by ωB97M-V, which needn't be its own lowest. Rates are Eyring's, with no tunnelling or recrossing. The continuum is that of pure water at 25 °C at every temperature, which is a rough stand-in for a hot or concentrated bath, and its own entropy is counted in the energy. Bringing molecules together costs a gas's entropy here, so a barrier from the separate reactants probably grows too fast with temperature, by roughly 15 kJ/mol in 100 K, and these rates give no reliable activation energy."}, "known_errors": "These calculations missed their check against measurements, in every method. On 31 measured rates of molecules in water, ωB97M-V's barriers are 13 kJ/mol (17%) off on average, which is over a hundredfold in rate. It orders 49 of 53 clearly different pairs of molecules' rates rightly, but its differences are about as far off as the measured ones are large. Against 19 etch rates of Si, Ge and their compounds, each taken as one site's barrier, it's 27 kJ/mol (30%) off, and orders only 16 of 21 clear pairs rightly, so it doesn't predict selectivities. Its 22 activation energies are 30 kJ/mol (51%) too low on average. No molecule tested an oxidation, fluoride's attack on Si, or any bond of Si or Ge but Si–O, and nothing tested HfO₂, ZrO₂, a low-k film or any III–V compound but AlN. For Si–O bonds, ωB97M-V's barriers are 13 kJ/mol (19%) too high on average for four methylsiloxanes with H₃O⁺ and OH⁻, but 30 (30%) too low against six etch rates of silica. In our own tests, three new searches in place of the one, with an earlier and less thorough way of following them up, moved 102 barriers by 4 kJ/mol (6%) on average, 13 of them by over 10, and by at most 26. Converging and vibrating the structures again in a triple-zeta basis on every atom moved 21 smaller cases' barriers by 1.2 kJ/mol (1.4%) on average, and by at most 4. The forces leave out the grid's response. Adding it, on a finer grid, moved 34 structures' free energies by 0.3 kJ/mol on average (0.4% of a typical barrier), and by at most 3.", "separate_reactants": {"about": "The zero of every level is the cluster alone at 1 mol/L, and the etchant together with its waters at 1 mol/L, each in the continuum.", "cluster": {"centre": "Si2", "centre's_charge": 1.97, "centre's_neighbours": [{"atoms": "Si2–O5", "group": "OH, which leaves", "length_ang": 1.635, "bond_order": 0.75, "charge": -0.92, "hydrogen_bonds_accepted": 0}, {"atoms": "Si2–O1", "group": "OH", "length_ang": 1.635, "bond_order": 0.75, "charge": -0.92, "hydrogen_bonds_accepted": 0, "angle_from_the_leaving_atom": 114}, {"atoms": "Si2–O3", "group": "OH", "length_ang": 1.635, "bond_order": 0.75, "charge": -0.92, "hydrogen_bonds_accepted": 0, "angle_from_the_leaving_atom": 101}, {"atoms": "Si2–O4", "group": "OH", "length_ang": 1.635, "bond_order": 0.75, "charge": -0.92, "hydrogen_bonds_accepted": 0, "angle_from_the_leaving_atom": 114}], "highest_filled_eV": -11.397, "lowest_empty_eV": 0.559}, "etchant_with_its_waters": {"molecules": "HF + 4 H₂O", "highest_filled_eV": -11.544, "imaginary_modes_counted_as_real_per_cm": ["13i"]}}, "mechanism": "associative: the centre takes a new group, and the bond breaks afterwards", "lowest_path_found": [{"point": "the reactants' complex", "molecules": "SiH₄O₄ + HF + 4 H₂O", "free_energy_at_25_C_kJ_per_mol": {"ωB97M-V": 17.7, "PBE0-D3(BJ)": 13.6, "r²SCAN-D4": 10.3, "LC-ωPBE-D3(BJ)": 19.9, "CCSD(T)": 21.0, "ωB97M-V in C-PCM": 19.7}, "energy_without_thermal_terms_by_ωB97M-V_kJ_per_mol": -44.6, "centre": "Si2", "centre's_charge": 1.95, "centre's_neighbours": [{"atoms": "Si2–O5", "group": "OH, which leaves", "length_ang": 1.638, "bond_order": 0.74, "charge": -0.92, "hydrogen_bonds_accepted": 0}, {"atoms": "Si2–O1", "group": "OH", "length_ang": 1.632, "bond_order": 0.76, "charge": -0.94, "hydrogen_bonds_accepted": 0, "angle_from_the_leaving_atom": 107}, {"atoms": "Si2–O3", "group": "OH", "length_ang": 1.63, "bond_order": 0.77, "charge": -0.94, "hydrogen_bonds_accepted": 0, "angle_from_the_leaving_atom": 105}, {"atoms": "Si2–O4", "group": "OH", "length_ang": 1.644, "bond_order": 0.72, "charge": -0.91, "hydrogen_bonds_accepted": 1, "angle_from_the_leaving_atom": 112}]}, {"point": "saddle 1", "what": "Between the two ends of its descents, Si2–F6 forms.", "unstable_mode_per_cm": "181i", "that_mode_mostly_changes": ["Si2–F6"], "free_energy_at_25_C_kJ_per_mol": {"ωB97M-V": 60.4, "PBE0-D3(BJ)": 60.1, "r²SCAN-D4": 51.2, "LC-ωPBE-D3(BJ)": 63.4, "CCSD(T)": 71.0, "ωB97M-V in C-PCM": 68.0}, "energy_without_thermal_terms_by_ωB97M-V_kJ_per_mol": -12.2, "centre": "Si2", "centre's_charge": 1.92, "centre's_neighbours": [{"atoms": "Si2–O5", "group": "OH, which leaves", "length_ang": 1.661, "bond_order": 0.69, "charge": -0.94, "hydrogen_bonds_accepted": 0}, {"atoms": "Si2–O1", "group": "OH", "length_ang": 1.663, "bond_order": 0.69, "charge": -0.88, "hydrogen_bonds_accepted": 1, "angle_from_the_leaving_atom": 101}, {"atoms": "Si2–O3", "group": "OH", "length_ang": 1.649, "bond_order": 0.74, "charge": -0.92, "hydrogen_bonds_accepted": 0, "angle_from_the_leaving_atom": 103}, {"atoms": "Si2–O4", "group": "OH", "length_ang": 1.658, "bond_order": 0.7, "charge": -0.88, "hydrogen_bonds_accepted": 1, "angle_from_the_leaving_atom": 97}, {"atoms": "Si2–F6", "group": "F", "length_ang": 2.262, "bond_order": 0.2, "charge": -0.71, "hydrogen_bonds_accepted": 1, "angle_from_the_leaving_atom": 176}]}, {"point": "intermediate 1", "what": "an adduct", "molecules": "SiH₄O₄F⁻ + H₃O⁺ + 3 H₂O", "free_energy_at_25_C_kJ_per_mol": {"ωB97M-V": 34.9, "PBE0-D3(BJ)": 33.8, "r²SCAN-D4": 25.5, "LC-ωPBE-D3(BJ)": 37.0, "CCSD(T)": 39.6, "ωB97M-V in C-PCM": 37.8}, "energy_without_thermal_terms_by_ωB97M-V_kJ_per_mol": -39.2, "centre": "Si2", "centre's_charge": 1.92, "centre's_neighbours": [{"atoms": "Si2–O5", "group": "OH, which leaves", "length_ang": 1.767, "bond_order": 0.52, "charge": -0.85, "hydrogen_bonds_accepted": 1}, {"atoms": "Si2–O1", "group": "OH", "length_ang": 1.692, "bond_order": 0.66, "charge": -0.89, "hydrogen_bonds_accepted": 1, "angle_from_the_leaving_atom": 92}, {"atoms": "Si2–O3", "group": "OH", "length_ang": 1.677, "bond_order": 0.71, "charge": -0.93, "hydrogen_bonds_accepted": 0, "angle_from_the_leaving_atom": 90}, {"atoms": "Si2–O4", "group": "OH", "length_ang": 1.684, "bond_order": 0.67, "charge": -0.88, "hydrogen_bonds_accepted": 1, "angle_from_the_leaving_atom": 88}, {"atoms": "Si2–F6", "group": "F", "length_ang": 1.745, "bond_order": 0.48, "charge": -0.66, "hydrogen_bonds_accepted": 0, "angle_from_the_leaving_atom": 178}]}, {"point": "saddle 2", "what": "Between the two ends of its descents, H19 moves from O9 to O5.", "unstable_mode_per_cm": "482i", "that_mode_mostly_changes": ["O5–H19", "O9–H19"], "free_energy_at_25_C_kJ_per_mol": {"ωB97M-V": 26.7, "PBE0-D3(BJ)": 25.7, "r²SCAN-D4": 17.1, "LC-ωPBE-D3(BJ)": 28.5, "CCSD(T)": 31.3, "ωB97M-V in C-PCM": 28.0}, "energy_without_thermal_terms_by_ωB97M-V_kJ_per_mol": -40.0, "note": "By ωB97M-V, with the thermal terms, it lies under a neighbouring minimum, and so is no barrier from that side.", "centre": "Si2", "centre's_charge": 1.92, "centre's_neighbours": [{"atoms": "Si2–O5", "group": "OH, which leaves", "length_ang": 1.798, "bond_order": 0.48, "charge": -0.8, "hydrogen_bonds_accepted": 1}, {"atoms": "Si2–O1", "group": "OH", "length_ang": 1.686, "bond_order": 0.67, "charge": -0.89, "hydrogen_bonds_accepted": 1, "angle_from_the_leaving_atom": 91}, {"atoms": "Si2–O3", "group": "OH", "length_ang": 1.671, "bond_order": 0.71, "charge": -0.92, "hydrogen_bonds_accepted": 0, "angle_from_the_leaving_atom": 88}, {"atoms": "Si2–O4", "group": "OH", "length_ang": 1.679, "bond_order": 0.67, "charge": -0.88, "hydrogen_bonds_accepted": 1, "angle_from_the_leaving_atom": 87}, {"atoms": "Si2–F6", "group": "F", "length_ang": 1.729, "bond_order": 0.49, "charge": -0.66, "hydrogen_bonds_accepted": 0, "angle_from_the_leaving_atom": 178}], "other_changing_bonds": [{"atoms": "O5–H19", "length_ang": 1.237, "bond_order": 0.39}, {"atoms": "O9–H19", "length_ang": 1.179, "bond_order": 0.45}]}, {"point": "intermediate 2", "what": "an adduct", "molecules": "SiH₅O₄F + 4 H₂O", "free_energy_at_25_C_kJ_per_mol": {"ωB97M-V": 17.5, "PBE0-D3(BJ)": 22.0, "r²SCAN-D4": 15.2, "LC-ωPBE-D3(BJ)": 23.1, "CCSD(T)": 18.3, "ωB97M-V in C-PCM": 17.6}, "energy_without_thermal_terms_by_ωB97M-V_kJ_per_mol": -57.0, "centre": "Si2", "centre's_charge": 1.93, "centre's_neighbours": [{"atoms": "Si2–O5", "group": "OH₂, which leaves", "length_ang": 1.851, "bond_order": 0.42, "charge": -0.73, "hydrogen_bonds_accepted": 0}, {"atoms": "Si2–O1", "group": "OH", "length_ang": 1.681, "bond_order": 0.67, "charge": -0.89, "hydrogen_bonds_accepted": 1, "angle_from_the_leaving_atom": 89}, {"atoms": "Si2–O3", "group": "OH", "length_ang": 1.665, "bond_order": 0.71, "charge": -0.93, "hydrogen_bonds_accepted": 0, "angle_from_the_leaving_atom": 86}, {"atoms": "Si2–O4", "group": "OH", "length_ang": 1.665, "bond_order": 0.71, "charge": -0.93, "hydrogen_bonds_accepted": 0, "angle_from_the_leaving_atom": 86}, {"atoms": "Si2–F6", "group": "F", "length_ang": 1.713, "bond_order": 0.51, "charge": -0.65, "hydrogen_bonds_accepted": 0, "angle_from_the_leaving_atom": 179}]}, {"point": "saddle 3", "what": "Between the two ends of its descents, Si2–O5 breaks.", "unstable_mode_per_cm": "89i", "that_mode_mostly_changes": ["Si2–O5"], "free_energy_at_25_C_kJ_per_mol": {"ωB97M-V": 22.4, "PBE0-D3(BJ)": 31.2, "r²SCAN-D4": 25.2, "LC-ωPBE-D3(BJ)": 32.8, "CCSD(T)": 22.1, "ωB97M-V in C-PCM": 24.1}, "energy_without_thermal_terms_by_ωB97M-V_kJ_per_mol": -41.0, "centre": "Si2", "centre's_charge": 1.96, "centre's_neighbours": [{"atoms": "Si2–O5", "group": "OH₂, which leaves", "length_ang": 2.342, "bond_order": 0.19, "charge": -0.77, "hydrogen_bonds_accepted": 0}, {"atoms": "Si2–O1", "group": "OH", "length_ang": 1.626, "bond_order": 0.78, "charge": -0.93, "hydrogen_bonds_accepted": 0, "angle_from_the_leaving_atom": 87}, {"atoms": "Si2–O3", "group": "OH", "length_ang": 1.649, "bond_order": 0.72, "charge": -0.92, "hydrogen_bonds_accepted": 0, "angle_from_the_leaving_atom": 78}, {"atoms": "Si2–O4", "group": "OH", "length_ang": 1.645, "bond_order": 0.74, "charge": -0.92, "hydrogen_bonds_accepted": 0, "angle_from_the_leaving_atom": 81}, {"atoms": "Si2–F6", "group": "F", "length_ang": 1.646, "bond_order": 0.56, "charge": -0.62, "hydrogen_bonds_accepted": 0, "angle_from_the_leaving_atom": 175}]}, {"point": "the products' complex", "molecules": "SiH₃O₃F + 5 H₂O", "free_energy_at_25_C_kJ_per_mol": {"ωB97M-V": -3.4, "PBE0-D3(BJ)": -6.4, "r²SCAN-D4": -8.1, "LC-ωPBE-D3(BJ)": 3.0, "CCSD(T)": -5.9, "ωB97M-V in C-PCM": -6.0}, "energy_without_thermal_terms_by_ωB97M-V_kJ_per_mol": -70.9, "centre": "Si2", "centre's_charge": 2.0, "centre's_neighbours": [{"atoms": "Si2–O5", "group": "OH₂, which leaves", "length_ang": 3.66, "bond_order": 0, "charge": -0.74, "hydrogen_bonds_accepted": 2}, {"atoms": "Si2–O1", "group": "OH", "length_ang": 1.624, "bond_order": 0.77, "charge": -0.94, "hydrogen_bonds_accepted": 0}, {"atoms": "Si2–O3", "group": "OH", "length_ang": 1.623, "bond_order": 0.78, "charge": -0.95, "hydrogen_bonds_accepted": 0}, {"atoms": "Si2–O4", "group": "OH", "length_ang": 1.624, "bond_order": 0.78, "charge": -0.95, "hydrogen_bonds_accepted": 0}, {"atoms": "Si2–F6", "group": "F", "length_ang": 1.609, "bond_order": 0.61, "charge": -0.59, "hydrogen_bonds_accepted": 0}]}], "barrier": {"at_25_C_kJ_per_mol": {"ωB97M-V": 60.4, "PBE0-D3(BJ)": 60.1, "r²SCAN-D4": 51.2, "LC-ωPBE-D3(BJ)": 63.4, "CCSD(T)": 71.0, "ωB97M-V in C-PCM": 68.0}, "range_over_the_methods_kJ_per_mol": 19.8, "that_range_as_percent_of_ωB97M-V's_barrier": 33, "by_ωB97M-V_it_runs": "from the separate reactants to saddle 1", "its_parts_by_ωB97M-V_kJ_per_mol": {"energy_in_a_vacuum": -21.6, "the_continuum": 9.5, "zero_point_energy": 15.3, "thermal_enthalpy": -4.4, "minus_T_times_entropy": 61.6}, "the_same_rise_by_the_structures'_B3LYP-D4_kJ_per_mol": 58.7}, "rates": [{"celsius": 25, "barrier_by_ωB97M-V_kJ_per_mol": 60.4, "log10_of_the_rate_per_second_with_1_mol_per_L_of_etchant": {"ωB97M-V": 2.2, "PBE0-D3(BJ)": 2.3, "r²SCAN-D4": 3.8, "LC-ωPBE-D3(BJ)": 1.7, "CCSD(T)": 0.4, "ωB97M-V in C-PCM": 0.9}, "log10_of_the_dilute_rate_constant_from_the_separate_reactants_by_ωB97M-V_L_per_mol_s": 2.2}, {"celsius": 80, "barrier_by_ωB97M-V_kJ_per_mol": 72.1, "log10_of_the_rate_per_second_with_1_mol_per_L_of_etchant": {"ωB97M-V": 2.2, "PBE0-D3(BJ)": 2.2, "r²SCAN-D4": 3.6, "LC-ωPBE-D3(BJ)": 1.8, "CCSD(T)": 0.6, "ωB97M-V in C-PCM": 1.1}}], "net_reaction": {"about": "That bond's reaction with the neutral reagent, between separate molecules in the continuum with no explicit water, each at 1 mol/L but for water, which is pure. Against eight measured equilibria, ωB97M-V's net reactions are 28 kJ/mol (109%) too favourable for the four in which HF replaces a borate's OH, and 6 (47%) off on average for the rest. Against the NBS tables (Wagman et al., J. Phys. Chem. Ref. Data 11, Suppl. 2, 1982), ωB97M-V in SMD hydrates a lone HF 14 kJ/mol (43%) too weakly, and a water 4 kJ/mol (16%) too strongly, which by itself makes the side with HF too high.", "smiles": "F + O[Si](O)(O)O >> O + O[Si](O)(O)F", "free_energy_at_25_C_kJ_per_mol": {"ωB97M-V": -34.2, "PBE0-D3(BJ)": -32.8, "r²SCAN-D4": -36.2, "LC-ωPBE-D3(BJ)": -33.0, "CCSD(T)": -35.1, "ωB97M-V in C-PCM": -31.8}, "energy_without_thermal_terms_by_ωB97M-V_kJ_per_mol": -40.0}, "other_saddles_or_held_points": {"about": "These are the structures' own B3LYP-D4 energies, with no thermal terms, above the reactants' complex. None is on the paths above.", "list": [{"between": ["intermediate 1", "an adduct"], "is_a_saddle": true, "energy_kJ_per_mol": 22.8, "changing_bonds_ang": ["O–H 1.24", "O–H 1.18"]}, {"between": ["the reactants' complex", "an adduct"], "is_a_saddle": true, "energy_kJ_per_mol": 62.3, "changing_bonds_ang": ["Si–F 2.04", "F–H 1.36", "O–H 1.06", "O–H 1.05", "O–H 1.46"]}, {"between": ["the reactants' complex", "intermediate 2"], "is_a_saddle": true, "energy_kJ_per_mol": 64.1, "changing_bonds_ang": ["Si–F 2.60"]}]}, "starts_in_the_search": 9338, "series": ["Si–OH, with OH or OSiH₃ on the centre, in which what changes is the number of OSiH₃ groups on the centre", "Si–OH, with OH or F on the centre, in which what changes is the number of F groups on the centre", "Si(OH)₃ bound to a precursor's leftover group, in which what changes is the group that leaves", "Si–OH, with OH or CH₃ on the centre, in which what changes is the number of CH₃ groups on the centre", "Si(OH)₃–OH with each etchant"], "structures_ang": {"the separate cluster": ["O -0.570 -1.533 0.011", "Si 0.000 -0.001 0.001", "O -1.111 1.107 -0.460", "O 1.263 -0.134 -1.029", "O 0.416 0.558 1.480", "H -1.345 -1.737 0.555", "H -1.536 1.007 -1.324", "H 1.793 0.654 -1.218", "H 1.091 0.079 1.984"], "the reactants' complex": ["O -2.416 -0.682 -0.739", "Si -1.012 -0.467 -1.542", "O -0.611 1.095 -1.775", "O 0.166 -1.252 -0.705", "O -1.210 -1.074 -3.051", "F -2.683 0.933 1.383", "O 0.118 -1.649 2.011", "O 1.088 1.925 0.185", "O 2.668 -0.182 -0.617", "O -0.463 0.965 2.207", "H -2.569 -0.136 0.068", "H -0.031 1.523 -1.098", "H 1.099 -0.929 -0.769", "H -1.583 -1.962 -3.151", "H 3.176 -0.072 -1.437", "H 0.071 -1.635 1.025", "H -0.627 -2.201 2.295", "H 1.504 2.799 0.225", "H 1.805 1.282 -0.029", "H 3.273 -0.622 0.002", "H -1.676 0.975 1.765", "H -0.212 -0.002 2.232", "H 0.126 1.367 1.516"], "saddle 1": ["O -1.657 0.143 -0.465", "Si -0.954 -1.275 -0.974", "O -1.494 -1.841 -2.425", "O 0.634 -1.572 -0.601", "O -1.612 -2.350 0.108", "F 0.074 0.207 -2.339", "O 1.895 -1.019 1.746", "O 1.219 1.450 1.496", "O 1.372 1.953 -0.992", "O -1.291 1.241 1.997", "H -1.421 0.886 -1.046", "H -1.180 -1.298 -3.166", "H 1.227 -1.075 -1.187", "H -2.576 -2.356 0.185", "H 0.888 1.271 -1.554", "H 1.484 -1.436 2.519", "H 1.399 -1.362 0.961", "H 1.533 0.484 1.645", "H 0.220 1.449 1.729", "H 2.289 1.957 -1.307", "H 1.297 1.645 0.477", "H -1.790 2.070 2.055", "H -1.556 0.828 1.137"], "intermediate 1": ["O 2.171 -0.576 -0.635", "Si 1.065 0.425 -1.433", "O 0.871 0.266 -3.091", "O 0.198 1.533 -0.508", "O -0.247 -0.729 -1.171", "F 2.318 1.614 -1.681", "O -2.510 0.035 2.126", "O 1.618 -1.444 1.893", "O -0.834 -1.613 1.070", "O -2.420 1.816 0.108", "H 3.069 -0.212 -0.632", "H 1.503 0.788 -3.605", "H 0.652 2.380 -0.392", "H -1.469 -0.964 1.544", "H 1.913 -1.161 0.989", "H -2.537 0.740 1.422", "H -2.181 0.477 2.924", "H 2.050 -2.297 2.053", "H -0.619 -1.223 0.097", "H -0.237 -1.473 -1.790", "H 0.068 -1.597 1.537", "H -1.481 1.691 -0.185", "H -2.962 1.525 -0.641"], "saddle 2": ["O 2.178 -0.596 -0.656", "Si 1.078 0.435 -1.411", "O 0.804 0.277 -3.053", "O 0.224 1.510 -0.445", "O -0.253 -0.741 -1.128", "F 2.315 1.612 -1.684", "O -2.557 0.059 2.118", "O 1.680 -1.451 1.912", "O -0.818 -1.605 1.056", "O -2.426 1.825 0.066", "H 3.084 -0.252 -0.665", "H 1.411 0.796 -3.600", "H 0.673 2.357 -0.311", "H -1.448 -0.974 1.526", "H 1.953 -1.179 1.000", "H -2.571 0.752 1.406", "H -2.250 0.517 2.916", "H 2.110 -2.307 2.065", "H -0.560 -1.171 -0.010", "H -0.266 -1.481 -1.753", "H 0.060 -1.594 1.538", "H -1.480 1.692 -0.192", "H -2.942 1.518 -0.695"], "intermediate 2": ["O 1.234 0.754 -0.603", "Si -0.048 1.401 -1.476", "O -0.954 2.620 -0.792", "O -0.515 0.635 -2.879", "O -1.187 0.233 -0.601", "F 0.978 2.496 -2.302", "O 1.161 -0.190 1.938", "O 0.671 -2.838 1.429", "O -1.469 0.511 1.997", "O -0.684 -2.302 -0.863", "H 2.093 1.142 -0.827", "H -0.640 3.509 -1.008", "H -0.067 0.963 -3.671", "H -1.627 1.426 2.277", "H 0.940 -1.921 1.681", "H 1.268 0.186 1.026", "H 1.903 0.146 2.462", "H 1.502 -3.315 1.281", "H -1.343 0.391 0.382", "H -1.010 -0.759 -0.721", "H -0.518 0.333 2.198", "H -1.486 -2.847 -0.887", "H -0.201 -2.574 -0.038"], "saddle 3": ["O 1.140 1.277 -1.068", "Si 1.930 -0.095 -1.442", "O 1.131 -1.212 -2.355", "O 3.112 -0.636 -0.435", "O 0.597 -1.165 0.159", "F 2.932 0.537 -2.585", "O 0.321 0.019 2.698", "O -1.933 -1.616 -0.744", "O -0.694 1.785 0.881", "O -3.000 0.853 -0.267", "H 0.471 1.349 -0.347", "H 1.382 -1.228 -3.291", "H 2.810 -1.180 0.306", "H -0.644 2.714 1.153", "H -2.385 -0.743 -0.614", "H 1.132 0.254 3.178", "H -0.241 -0.431 3.349", "H -1.901 -1.742 -1.705", "H -0.326 -1.331 -0.164", "H 0.508 -0.765 1.050", "H -0.390 1.257 1.657", "H -3.723 0.850 0.378", "H -2.228 1.247 0.207"], "the products' complex": ["O 0.122 -2.380 0.731", "Si -1.403 -1.826 0.813", "O -1.592 -0.652 1.917", "O -2.033 -1.477 -0.643", "O -0.522 0.189 -2.113", "F -2.299 -3.039 1.374", "O 0.053 1.451 1.678", "O 1.642 -1.074 -1.066", "O -0.770 2.481 -0.733", "O 2.487 0.505 1.017", "H 0.734 -1.986 0.055", "H -0.984 0.137 1.878", "H -1.530 -0.868 -1.248", "H 0.950 -0.599 -1.593", "H 2.206 -1.538 -1.703", "H 0.981 1.140 1.486", "H -1.698 2.751 -0.658", "H 2.288 -0.037 0.217", "H -0.697 0.317 -3.058", "H -0.627 1.081 -1.680", "H -0.514 2.182 0.174", "H 3.086 1.202 0.711", "H 0.120 2.039 2.446"]}, "run_times": ["search by a learned potential (OrbMol-v2) plus a model of solvation, 2 runs (14 to 23 atoms): 386 to 1,405 s each on 16 vCPUs (AMD EPYC).", "convergence of saddles, with the descents to their ends, by B3LYP-D4 in C-PCM water, in PySCF, 6 runs (23 atoms): 317 to 593 s each on 8 vCPUs (AMD EPYC, Intel Xeon).", "relaxation of the lowest candidates by B3LYP-D4 in C-PCM water, in PySCF, 4 runs (23 atoms): 218 to 370 s each on 8 vCPUs (AMD EPYC).", "vibrations by B3LYP-D4 in C-PCM water, in PySCF, 7 runs (23 atoms): 343 to 591 s each on 16 vCPUs (AMD EPYC, Intel Xeon).", "def2-TZVPD single points in PySCF, in four functionals in SMD water, and in ωB97M-V also in C-PCM and a vacuum, 16 runs (2 to 23 atoms): 11 to 750 s each on 4 vCPUs (AMD EPYC, Intel Xeon).", "search by a learned potential (OrbMol-v2) plus a model of solvation, 4 runs (2 to 9 atoms): 10 to 208 s each on 4 vCPUs (AMD EPYC).", "relaxation of the lowest candidates by B3LYP-D4 in C-PCM water, in PySCF, 5 runs (2 to 14 atoms): 12 to 144 s each on 4 vCPUs (AMD EPYC).", "vibrations by B3LYP-D4 in C-PCM water, in PySCF, 5 runs (2 to 14 atoms): 7 to 233 s each on 4 vCPUs (AMD EPYC)."]}